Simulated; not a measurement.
{"formula": "GdB6", "space_group": "Pm-3m", "property": "relaxed structure and ground state", "method": {"name": "revPBE", "program": "dft", "in_general": "The crystal is relaxed with density functional theory in a plane-wave PAW code, using revPBE, a GGA functional, with spin. DFT starts from a learned potential's guess (PET-MAD or PET-OMat) where that lies near the starting structure, and from the starting structure too where the guess goes far. A few collinear magnetic orders are tried wherever a moment survives, and the relaxation keeps the starting symmetry unless such an order lowers it. All this is at 0 K, for perfectly ordered crystals, without zero-point energy, spin–orbit coupling, a Hubbard U or long-range dispersion forces."}, "structure": {"cell": {"a": 4.135}, "sites": [["Gd", "1a", 0, 0, 0], ["B", "6f", 0.1992, 0.5, 0.5]], "relaxed_in": "revPBE", "starting_structure": "a measured one from the Crystallography Open Database", "before_relaxation": {"space_group": "Pm-3m", "cell": {"a": 4.112}, "sites": [["Gd", "1a", 0, 0, 0], ["B", "6f", 0.207, 0.5, 0.5]]}}, "values": {"volume_Å3_per_atom": 10.1, "density_g_per_cm3": 5.22, "formation_energy_eV_per_atom": -0.457, "band_gap_eV": 0.0, "magnetic_order": "antiferromagnetic", "net_spin_moment_μB_per_formula_unit": 0.0, "largest_atomic_spin_moment_μB": 6.78}, "measured": ["Measured at an unlisted temperature: a = 4.112 Å (Comptes Rendus Hebdomadaires des Seances de l'Academie des Sciences 234, 2621, 1952; COD 1009053). The relaxed volume is 1.7% larger. In the measured cell, the relaxed fractional coordinates put every atom within 0.04 Å of its measured place."], "notes_on_the_results": {"notes": ["Relaxed GdB₆: space group Pm-3m, 7 atoms in the primitive cell, 10.10 Å³ per atom, 5.22 g/cm³", "Neighbours: Gd has 24 B at 3.04 Å. B has 5 B (1 at 1.65 and 4 at 1.76 Å) and 4 Gd at 3.04 Å.", "Formation energy: −0.457 eV per atom, from ferromagnetic hcp Gd (space group P6_3/mmc) and α-rhombohedral B (space group R-3m).", "Magnetism: antiferromagnetic, with no net moment. Spins are opposed in 2/3 of the Gd–Gd pairs at 4.14 Å and in 2/3 at 5.85 Å. The spins form alternating (110) layers, 2.9 Å apart. The moments within atomic spheres, whose radii are about 0.4 of each atom's shortest bond and so grow with it, are Gd ±6.78 μB.", "This is the lowest state found from four collinear starts. On the structure relaxed from parallel spins, rougher runs with fewer k-points give the states these energies in meV per Gd, by the share of Gd–Gd pairs that are opposed: this order (2/3 at 4.14 Å), −3.0; parallel, 0; all at 4.14 Å, +4.6; 1/3 at 4.14 Å, +11.5. With the full k-points, and relaxed only where that promised a gain, this state lies 8.2 meV per Gd below parallel spins. This order promised next to none, so its structure is the one to which the parallel start relaxed.", "Band gap (revPBE): none, so it is a metal. Its electrons could fill whole bands, but these overlap the next by at least 1.80 eV. The density of states at the Fermi level, averaged over about 0.1 eV, is 0.27 per eV per atom."]}, "run_times": {"this_calculation": ["revPBE single point, 8 runs (spin-polarised): from 2 s (7 atoms, 128 k-points) to 48 s (14 atoms, 686 k-points) on 4 vCPUs, summing to 99 s.", "revPBE relaxation (7 atoms, 9×9×9 k-mesh, spin-polarised, 6 steps): 21 s on 4 vCPUs (Intel Xeon).", "revPBE single point with band energies (14 atoms, 686 k-points, bands at 163 k-points, spin-polarised): 20 s on 16 vCPUs (Intel Xeon).", "Together these used 13 vCPU-minutes."]}}